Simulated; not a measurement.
{"material": "amorphous SiO₂/largely crystalline HfO₂ with an oxide layer of 50% Bi and 50% La", "family": "dipole layers between amorphous silica and largely crystalline hafnia", "design": {"dopant": "La", "codopant": "Bi", "share": 50}, "added_cations_1e14_per_cm2": {"Bi": 3.63, "La": 3.63}, "method": "Learned potentials made this structure. NEP89 quenched the two films, and PET-MAD relaxed them, and then, with every mass set to 25 u, melted the middle of the stack at 5000 K, held it at 3200 K for 4.5 ps, cooled it to 1400 K in 9 ps and then to 100 K, and relaxed it. r²SCAN at 500 eV (PAW, Γ point, dipole correction) then relaxed it for up to 12 steps, towards 0.12 eV/Å. Atoms tagged 0 stayed where the potentials put them, and those tagged 2 moved as one body. The undoped stacks' and crystalline oxides' values were calculated beforehand in the DFT code, with the same PAW files. A threshold shift is the vacuum step of a blank, which is the same stack with a layer of HfO₂, less this stack's.", "check_against_measurements": "This method missed its check: for six elements, differences between mean shifts were 0.32 V off, where 0.25 was allowed and predicting no change gives 0.44. That supports a large change's direction, and not its size. The other quantities are unchecked. No measured shift was compared for Bi.", "limits": "There is no silicon channel, gate metal or fixed charge, and the layer was put at the interface by hand. The potentials have no explicit long-range electrostatics. PET-MAD's energies favour large dipoles more than r²SCAN's do, so it probably exaggerates differences between layers. The slab's free faces can set its gap. The melt's height is fixed by an assumed volume for each oxide, which the added thickness mostly repeats.", "note": "This is one small glass. Its step scatters from glass to glass by 0.6 to 1.2 V, depending on the layer, so only the mean of many is a prediction. A state's shares are as the DFT code divides it among the atoms, and another division would give other shares.", "zero_of_the_shifts": "The blank only adds HfO₂ to HfO₂, which should shift nothing, yet its vacuum step lies 0.26 ± 0.05 V from that of the stack with no layer, for an unknown cause. So the zero of these shifts is unsure by about that much, and those from the blank were mostly more negative than the measured ones.", "threshold_shift_of_all_cells_V": {"mean": -0.727, "standard_error": 0.077, "cells": 128, "mean_from_the_stack_with_no_layer": -0.463}, "r2SCAN": {"vacuum_step_hafnia_less_silica_eV": -1.594, "slab_gap_eV": 3.775, "highest_filled_state_shares": {"Si": 0.0, "O": 0.91, "Hf": 0.01, "La": 0.06, "Bi": 0.02}, "lowest_empty_state_shares": {"Si": 0.0, "O": 0.46, "Hf": 0.17, "La": 0.06, "Bi": 0.31}, "threshold_shift_V": -0.258, "largest_force_left_eV_per_angstrom": 0.058, "dopants": {"Bi": {"effective_coordination_number": 3.35, "oxygen_bond_angstrom": 2.152, "share_of_its_oxygens_on_Si": 0.31, "share_of_its_oxygens_on_Hf": 0.54}, "La": {"effective_coordination_number": 4.78, "oxygen_bond_angstrom": 2.4, "share_of_its_oxygens_on_Si": 0.6, "share_of_its_oxygens_on_Hf": 0.35}}, "Si_O_Si_bridges": 42, "oxygens_on_one_Si": 12, "O_O_bonds": 0}, "structure_from_the_learned_potentials": {"cell_angstrom": [10.5, 10.5, 30.0], "elements": "Si Si Si O O O O O Si O O O O O O O O O Si O Si O O O Si O O O O O Si O Si O O Si Si O Si Si Si O O O Si O O O Si O O Si O Si Si O O O O O O O O Si O O O Si Si O Si Si Hf O O Hf Hf O Hf O O O O O O Hf O Hf O Hf Hf O O Hf Hf O O O O Hf O O Hf O O O O Hf Hf Hf O Hf O O O O O Hf O O O O O Hf O Hf Hf O Hf O O O Hf O Hf O O O O O Hf O O O O La Bi O O Bi La O Bi La O Bi O O O La O O O O", "tags": "10100011001001011011010010101011010110001111011001101101000110010101100012212221222112122222121212221112112111221111212111212122111122222121112111111111111111111111", "positions_angstrom": [[4.854, 8.466, 11.489], [5.356, 6.507, 6.105], [5.434, 1.838, 9.477], [4.18, 5.397, 5.944], [1.628, 4.806, 5.872], [1.114, 8.47, 8.039], [4.674, 2.93, 10.388], [10.298, 1.076, 17.341], [8.049, 5.33, 6.317], [6.78, 2.412, 8.77], [0.972, 2.428, 13.766], [6.089, 2.103, 6.253], [2.906, 4.525, 8.168], [4.45, 1.219, 12.859], [0.042, 10.028, 6.24], [0.325, 4.428, 12.125], [4.714, 7.146, 12.395], [6.75, 5.894, 5.512], [2.824, 5.624, 9.355], [5.778, 9.483, 12.34], [1.043, 8.726, 6.447], [5.472, 8.054, 10.037], [2.514, 9.02, 5.888], [9.442, 9.755, 8.573], [0.648, 1.642, 9.766], [4.476, 9.098, 7.791], [3.406, 9.138, 11.147], [7.927, 3.803, 6.825], [1.618, 10.181, 12.746], [8.487, 1.21, 7.022], [0.362, 4.546, 10.506], [1.991, 0.793, 10.281], [0.017, 8.71, 9.197], [2.863, 3.579, 12.292], [3.513, 2.834, 6.231], [1.768, 9.539, 14.26], [7.148, 1.911, 14.692], [0.571, 7.324, 5.786], [4.574, 1.642, 6.604], [4.758, 7.742, 8.625], [4.179, 4.021, 11.446], [9.957, 1.29, 10.766], [5.92, 0.764, 10.587], [7.046, 1.318, 13.059], [0.358, 5.767, 6.225], [1.0, 3.219, 9.869], [0.773, 9.048, 10.584], [5.62, 6.753, 7.688], [9.351, 6.058, 8.751], [1.394, 5.74, 10.11], [9.365, 4.928, 9.938], [4.083, 9.208, 6.21], [3.867, 5.291, 10.521], [1.485, 3.816, 13.119], [9.804, 0.37, 7.444], [9.585, 7.435, 9.544], [4.896, 7.964, 5.486], [0.142, 5.61, 7.846], [4.504, 1.344, 8.209], [8.752, 1.819, 14.889], [1.737, 4.806, 14.393], [0.369, 1.413, 8.149], [4.37, 0.25, 5.786], [5.401, 5.985, 13.29], [9.456, 5.36, 5.49], [8.762, 7.344, 15.202], [3.315, 7.041, 8.791], [2.016, 9.933, 11.162], [5.78, 0.619, 12.22], [8.207, 6.273, 7.637], [3.06, 4.377, 6.545], [7.349, 2.369, 7.234], [6.347, 7.589, 19.127], [9.862, 5.106, 24.458], [6.365, 7.913, 24.513], [7.881, 10.189, 20.466], [1.115, 9.064, 24.082], [9.864, 10.356, 24.459], [8.112, 3.813, 24.087], [2.91, 2.661, 16.857], [1.114, 7.594, 22.692], [1.112, 5.07, 22.5], [2.862, 5.106, 24.454], [6.495, 3.357, 15.034], [0.942, 3.1, 18.817], [2.864, 1.23, 22.984], [7.896, 0.831, 18.784], [8.116, 9.063, 24.087], [6.36, 2.663, 24.514], [6.363, 1.227, 22.989], [1.113, 3.814, 24.082], [8.111, 2.342, 22.7], [8.089, 6.042, 18.687], [2.864, 6.48, 22.984], [8.104, 4.748, 20.24], [4.622, 10.319, 22.501], [3.004, 8.97, 20.695], [2.864, 7.916, 24.509], [4.619, 5.07, 22.502], [4.614, 3.814, 24.084], [4.614, 8.756, 18.836], [1.849, 0.316, 18.619], [1.356, 10.133, 20.486], [8.114, 7.593, 22.698], [6.42, 6.192, 20.808], [2.814, 6.186, 20.82], [8.113, 5.067, 22.504], [2.894, 7.6, 19.153], [9.857, 7.229, 18.931], [2.808, 2.141, 18.734], [4.616, 7.594, 22.696], [9.861, 1.228, 22.986], [9.916, 8.615, 17.341], [4.633, 1.184, 18.827], [9.789, 3.591, 20.611], [1.067, 5.979, 18.745], [8.113, 10.318, 22.504], [0.997, 9.843, 16.963], [6.363, 5.104, 24.461], [6.328, 0.972, 20.92], [9.407, 4.717, 15.864], [2.205, 8.244, 17.343], [1.112, 10.319, 22.5], [9.715, 2.051, 19.062], [9.867, 7.916, 24.51], [4.637, 10.247, 20.335], [4.617, 9.064, 24.085], [1.111, 2.343, 22.693], [1.086, 4.714, 20.278], [6.242, 8.983, 20.642], [9.898, 0.656, 20.651], [9.832, 6.153, 20.758], [6.365, 6.478, 22.988], [4.614, 2.344, 22.694], [9.863, 6.479, 22.986], [6.364, 10.354, 24.463], [2.865, 10.356, 24.452], [3.085, 3.755, 19.986], [2.862, 2.666, 24.508], [6.872, 7.858, 17.179], [4.631, 4.993, 20.394], [8.631, 9.16, 13.009], [9.864, 2.666, 24.511], [0.79, 8.437, 19.683], [8.4, 3.423, 18.492], [4.06, 1.828, 14.985], [2.7, 6.443, 15.461], [4.638, 5.94, 14.738], [0.298, 9.75, 14.964], [8.906, 7.176, 13.141], [7.438, 5.452, 16.051], [6.959, 6.266, 13.604], [6.435, 2.282, 18.178], [0.213, 3.049, 15.961], [6.194, 0.904, 15.569], [8.168, 9.137, 16.125], [8.366, 8.48, 19.564], [6.202, 3.766, 19.881], [2.863, 1.057, 20.852], [9.613, 0.693, 12.922], [4.597, 6.252, 18.833], [2.193, 7.978, 14.117], [2.624, 10.388, 15.367], [5.265, 4.541, 12.527]]}, "structure_after_r2SCAN": {"cell_angstrom": [10.5, 10.5, 30.0], "elements": "Si Si Si O O O O O Si O O O O O O O O O Si O Si O O O Si O O O O O Si O Si O O Si Si O Si Si Si O O O Si O O O Si O O Si O Si Si O O O O O O O O Si O O O Si Si O Si Si Hf O O Hf Hf O Hf O O O O O O Hf O Hf O Hf Hf O O Hf Hf O O O O Hf O O Hf O O O O Hf Hf Hf O Hf O O O O O Hf O O O O O Hf O Hf Hf O Hf O O O Hf O Hf O O O O O Hf O O O O La Bi O O Bi La O Bi La O Bi O O O La O O O O", "tags": "10100011001001011011010010101011010110001111011001101101000110010101100012212221222112122222121212221112112111221111212111212122111122222121112111111111111111111111", "positions_angstrom": [[4.819, 8.419, 11.459], [5.356, 6.507, 6.105], [5.443, 1.808, 9.464], [4.18, 5.397, 5.944], [1.628, 4.806, 5.872], [1.114, 8.47, 8.039], [4.682, 2.872, 10.384], [10.184, 0.843, 17.134], [8.049, 5.33, 6.317], [6.78, 2.412, 8.77], [0.927, 2.323, 13.706], [6.089, 2.103, 6.253], [2.906, 4.525, 8.168], [4.406, 1.169, 12.762], [0.042, 10.028, 6.24], [0.276, 4.377, 12.104], [4.631, 7.092, 12.34], [6.75, 5.894, 5.512], [2.815, 5.623, 9.352], [5.721, 9.428, 12.338], [1.043, 8.726, 6.447], [5.493, 8.022, 10.03], [2.514, 9.02, 5.888], [9.442, 9.755, 8.573], [0.669, 1.651, 9.748], [4.476, 9.098, 7.791], [3.404, 9.118, 11.064], [7.927, 3.803, 6.825], [1.641, 10.158, 12.687], [8.487, 1.21, 7.022], [0.352, 4.536, 10.489], [2.012, 0.796, 10.236], [0.017, 8.71, 9.197], [2.774, 3.479, 12.178], [3.513, 2.834, 6.231], [1.696, 9.366, 14.123], [7.09, 1.823, 14.603], [0.571, 7.324, 5.786], [4.574, 1.642, 6.604], [4.758, 7.742, 8.625], [4.118, 3.95, 11.41], [9.98, 1.299, 10.742], [5.913, 0.685, 10.53], [7.001, 1.258, 12.983], [0.358, 5.767, 6.225], [1.006, 3.231, 9.829], [0.77, 9.048, 10.576], [5.62, 6.753, 7.688], [9.351, 6.058, 8.751], [1.386, 5.74, 10.118], [9.355, 4.921, 9.926], [4.083, 9.208, 6.21], [3.858, 5.24, 10.497], [1.437, 3.71, 13.061], [9.804, 0.37, 7.444], [9.588, 7.433, 9.546], [4.896, 7.964, 5.486], [0.142, 5.61, 7.846], [4.504, 1.344, 8.209], [8.691, 1.792, 14.806], [1.726, 4.67, 14.344], [0.369, 1.413, 8.149], [4.37, 0.25, 5.786], [5.367, 5.932, 13.199], [9.456, 5.36, 5.49], [8.692, 7.212, 14.968], [3.315, 7.041, 8.791], [2.03, 9.934, 11.106], [5.743, 0.554, 12.154], [8.207, 6.273, 7.637], [3.06, 4.377, 6.545], [7.349, 2.369, 7.234], [6.207, 7.29, 18.896], [9.705, 4.771, 24.221], [6.208, 7.578, 24.276], [7.738, 9.87, 20.224], [0.959, 8.729, 23.845], [9.707, 10.021, 24.222], [7.956, 3.478, 23.85], [2.8, 2.464, 16.731], [0.957, 7.259, 22.455], [0.955, 4.735, 22.263], [2.706, 4.771, 24.216], [6.399, 3.24, 14.974], [0.789, 2.822, 18.615], [2.707, 0.896, 22.746], [7.752, 0.51, 18.534], [7.959, 8.728, 23.85], [6.204, 2.328, 24.277], [6.206, 0.892, 22.752], [0.956, 3.479, 23.845], [7.954, 2.008, 22.463], [7.902, 5.753, 18.453], [2.708, 6.145, 22.747], [7.944, 4.443, 20.007], [4.465, 9.984, 22.264], [2.847, 8.662, 20.462], [2.708, 7.581, 24.272], [4.462, 4.736, 22.265], [4.457, 3.479, 23.847], [4.46, 8.457, 18.6], [1.693, 0.04, 18.431], [1.192, 9.804, 20.26], [7.958, 7.258, 22.461], [6.262, 5.886, 20.584], [2.66, 5.885, 20.594], [7.956, 4.732, 22.266], [2.739, 7.296, 18.942], [9.713, 6.916, 18.651], [2.664, 1.856, 18.584], [4.459, 7.26, 22.458], [9.705, 0.893, 22.749], [9.753, 8.4, 17.154], [4.477, 0.876, 18.586], [9.628, 3.271, 20.406], [0.944, 5.679, 18.513], [7.956, 9.983, 22.267], [0.841, 9.623, 16.772], [6.206, 4.769, 24.224], [6.178, 0.648, 20.677], [9.424, 4.709, 16.012], [2.029, 7.988, 17.16], [0.955, 9.984, 22.263], [9.554, 1.75, 18.864], [9.71, 7.581, 24.273], [4.486, 9.93, 20.089], [4.46, 8.729, 23.847], [0.955, 2.008, 22.456], [0.925, 4.42, 20.051], [6.096, 8.673, 20.396], [9.741, 0.342, 20.433], [9.677, 5.828, 20.492], [6.208, 6.143, 22.75], [4.457, 2.01, 22.457], [9.706, 6.144, 22.748], [6.207, 10.019, 24.226], [2.708, 10.022, 24.215], [2.926, 3.451, 19.824], [2.705, 2.331, 24.271], [6.751, 7.635, 16.962], [4.486, 4.69, 20.162], [8.538, 9.107, 12.826], [9.707, 2.331, 24.274], [0.613, 8.112, 19.481], [8.238, 3.119, 18.299], [3.952, 1.58, 14.915], [2.698, 6.347, 15.339], [4.709, 5.944, 14.693], [0.197, 9.531, 14.763], [8.858, 7.13, 12.901], [7.378, 5.327, 15.852], [6.951, 6.161, 13.354], [6.294, 1.981, 17.94], [0.178, 2.989, 15.918], [6.173, 0.77, 15.477], [8.041, 8.953, 15.927], [8.234, 8.147, 19.368], [6.037, 3.459, 19.675], [2.711, 0.739, 20.63], [9.568, 0.625, 12.856], [4.447, 5.948, 18.597], [2.156, 7.828, 13.934], [2.505, 10.171, 15.295], [5.156, 4.461, 12.528]]}, "run_times": ["melt and quench of 2 cells with the learned potential PET-MAD, 64 runs (164 atoms): 2,328 to 7,603 s each on 4 vCPUs (AMD EPYC, Intel Xeon).", "r²SCAN relaxation, 128 runs (164 atoms): 131 to 1,027 s each on 16 vCPUs (AMD EPYC, Intel Xeon).", "HSE06 single point, 4 runs (164 atoms): 417 to 1,067 s each on 16 vCPUs (AMD EPYC, Intel Xeon)."]}